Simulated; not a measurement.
{"reaction": "[ZrBr4]2 → 2 ZrBr4", "what": "Splitting the dimer of zirconium tetrabromide, in the gas", "about": "Each species is calculated as one uncharged molecule in vacuum, in its lowest form found, whatever its form in a real solid, liquid or vapour. Molecules are chosen to fill series, and some have never been made.", "series": ["Splitting the dimer of MBr4, in the gas", "Splitting the dimer of ZrZ4, in the gas"], "method": {"program": "The DFT code, in Gaussian basis sets, with all electrons and scalar relativity (X2C).", "structures": "Shapes, conformers and spins were searched with the learned potential OrbMol-v2. The lowest few of each spin were then relaxed in PBE0-D3(BJ), which also gave the harmonic vibrations. That used x2c-TZVPPall on C and H, and the energies' basis on other atoms.", "energies": "Single points on those structures, each with a search for lower electronic states, in x2c-TZVPPall (quadruple zeta from K on) with added diffuse functions, and with no counterpoise correction. Open shells are unrestricted, and so is a singlet where that lowers it. Each species has the spin that is lowest in ωB97M-V, which is the main method. ωB97M(2) is a double hybrid.", "CCSD(T)": "On restricted Hartree–Fock orbitals, in x2c-TZVPPall, plus MP2's change on going to x2c-QZVPPall with added diffuse functions. Hf to Hg instead have cc-pwCVTZ-PP and cc-pwCVQZ-PP, with core potentials. The valence is correlated, with any shells just under it, and the rest is frozen. It isn't extrapolated to a complete basis.", "thermal_terms": "An ideal gas at 1 bar, of rigid rotors with PBE0-D3(BJ)'s unscaled harmonic vibrations. The entropy of modes under about 100 cm⁻¹ is damped by Grimme's formula. Only one conformer counts, so entropies and free energies of floppy molecules are rough. All the methods share these terms, and the spin–orbit shift.", "charges_and_bond_orders": "Intrinsic charges and spin populations come from the DFT code's own form of intrinsic atomic orbitals, and bond orders are Wiberg–Mayer indices in similar orbitals.", "spin_orbit_coupling": "Its shift is that of self-consistent two-component PBE0, in a triple-zeta basis with spin–orbit core potentials on heavy atoms. A light degenerate radical has its first-order lowering instead, and a free F, Cl or Br atom has its hydride's shift plus that lowering (an atom's from the DFT code's built-in PBE atom)."}, "check_against_measurements": "This reaction counts as unchecked, as the check had too few cases like it. On 20 measured enthalpies of splitting dimers (halides of Li, Na, K, Al, Ga, In, Sn and Fe, and Al2Me6), ωB97M-V is off by a mean of 5 kJ/mol (3.1%), and passes the marks that were set beforehand.", "check_of_the_search": "Of 139 random reactions that were searched again, with 2.5 times the effort and other random starts, 0 of 263 species and 2 of 32 saddles came out over 4 kJ/mol lower. The largest fall in a barrier was 41 kJ/mol (13%). The reaction enthalpies moved by a mean of 0.1 kJ/mol (0.04%). That leaves out 1 whose repeat hadn't ended.", "products_less_reactants": {"enthalpy_at_298_K_kJ_per_mol": {"ωB97M-V": 34.3, "PBE0-D3(BJ)": 34.6, "r²SCAN-D4": 22.7, "ωB97M(2)": 37.8, "CCSD(T)": 37.6}, "agreement": "The 5 values agree on its sign. They span 15 kJ/mol, or 44% of ωB97M-V's.", "its_parts_kJ_per_mol": {"ωB97M-V electronic energy": 39.1, "spin–orbit shift": 0.0, "PBE0-D3(BJ) zero-point energy": -1.6, "heating to 298 K": -3.2}, "PBE0-D3(BJ)_entropy_at_298_K_J_per_mol_K": 151, "ωB97M-V_Gibbs_energy_at_1_bar_kJ_per_mol": {"298 K": -11, "500 K": -44, "700 K": -76}, "D3(BJ)_dispersion's_part_of_PBE0's_value_kJ_per_mol": 30.8}, "ceilings_on_the_rate": {"method": "A rough ceiling, as no path was searched: the equilibrium constant, times the rate at which the two products would rejoin if every collision of hard spheres 5 Å across did so, and at most kT/h. A barrier to rejoining, a change of spin or the need to line up makes the real rate lower, perhaps by powers of ten. It's the forward rate alone, in the high-pressure limit, so a small molecule at a reactor's pressure can be far slower, and a surface far faster. The rates aren't checked against measurements, and an error of 10 kJ/mol changes one 8-fold at 300 °C. The methods share their entropies, whose error can be tenfold too, and isn't in the spread.", "200 °C": "In every method it's at the cap that kT/h sets, 10^13.0 per s, so the energies don't limit it.", "300 °C": "In every method it's at the cap that kT/h sets, 10^13.1 per s, so the energies don't limit it.", "400 °C": "In every method it's at the cap that kT/h sets, 10^13.1 per s, so the energies don't limit it."}, "species": [{"species": "[ZrBr4]2", "name": "zirconium tetrabromide dimer", "formula": "Br8Zr2", "spin": "singlet", "starts_relaxed": {"by the learned potential": 56, "by DFT, until clearly higher": 5}, "in_PBE0-D3(BJ)": {"bonds_to_the_centre": [{"ligand": "Br", "count": 4, "distances_Å": {"Zr–Br": 2.477}, "bond_order": 1.09, "relaxed_force_constant_N_per_m": 193, "ligand's_intrinsic_charge_e": -0.27}, {"ligand": "Br", "count": 2, "binds": "bridging", "distances_Å": {"Zr–Br": [2.669, 2.786]}, "sum_of_those_bonds'_orders": 1.06, "ligand's_intrinsic_charge_e": -0.29}, {"ligand": "Br", "count": 2, "distances_Å": {"Zr–Br": 2.452}, "bond_order": 1.17, "relaxed_force_constant_N_per_m": 206, "ligand's_intrinsic_charge_e": -0.23}], "angles_degrees": {"Br–Zr–Br": [77, 85, 87, 95, 98, 104, 110, 111, 136, 159]}, "distance_between_the_centres_Å": 4.129, "bond_order_between_the_centres": 0.0, "centre's_charge_e": {"intrinsic": 1.06, "Bader": 2.23}, "dipole_moment_D": 0.25, "highest_filled_level_eV": -8.44, "orbital_gap_eV": 5.08, "zero_point_energy_kJ_per_mol": 19.7, "entropy_at_298_K_J_per_mol_K": 644, "strongest_harmonic_infrared_bands_[cm⁻¹,km/mol]": [[151, 7], [199, 37], [267, 171], [307, 169], [318, 106]], "atoms_Å": "Zr 0.000 0.000 0.000; Br -0.894 -1.383 1.850; Br -2.352 -1.685 -5.085; Br 0.049 1.402 -2.406; Br -1.406 -1.561 -1.649; Zr -0.348 -0.653 -4.062; Br 0.248 0.895 -5.903; Br 2.379 -0.589 -0.062; Br 1.528 -2.234 -4.033; Br -0.315 2.228 1.031"}}, {"species": "ZrBr4", "name": "zirconium tetrabromide", "formula": "Br4Zr", "spin": "singlet", "starts_relaxed": {"by the learned potential": 16, "by DFT, until clearly higher": 3}, "in_PBE0-D3(BJ)": {"bonds_to_the_centre": [{"ligand": "Br", "count": 4, "distances_Å": {"Zr–Br": 2.463}, "bond_order": 1.11, "relaxed_force_constant_N_per_m": 212, "ligand's_intrinsic_charge_e": -0.27}], "angles_degrees": {"Br–Zr–Br": [109, 110]}, "centre's_charge_e": {"intrinsic": 1.09, "Bader": 2.21}, "dipole_moment_D": 0.0, "highest_filled_level_eV": -8.85, "orbital_gap_eV": 6.05, "zero_point_energy_kJ_per_mol": 9.1, "entropy_at_298_K_J_per_mol_K": 397, "strongest_harmonic_infrared_bands_[cm⁻¹,km/mol]": [[317, 210]], "atoms_Å": "Zr 0.000 0.000 0.000; Br -1.632 -1.156 -1.437; Br 2.206 -0.006 -1.094; Br -0.729 2.323 0.368; Br 0.158 -1.164 2.164"}}], "notes_on_the_results": {"remarks": ["The dimer is bridged by 2 Br."]}, "run_times": ["search over shapes, conformers and spins, with the learned potential OrbMol-v2, 2 runs (5 to 10 atoms): 13 to 117 s each on 4 vCPUs (AMD EPYC).", "PBE0-D3(BJ) relaxations and vibrations, in the DFT code (10 atoms): 3,551 s on 16 vCPUs (AMD EPYC).", "single points in four functionals, with PBE0's charges and bond orders, in the DFT code (10 atoms): 248 s on 16 vCPUs (AMD EPYC).", "PBE0-D3(BJ) relaxations and vibrations, in the DFT code (5 atoms): 418 s on 8 vCPUs (AMD EPYC).", "single points in four functionals, with PBE0's charges and bond orders, in the DFT code (5 atoms): 113 s on 8 vCPUs (AMD EPYC).", "PBE0 single points without and with spin–orbit coupling, in the DFT code (10 atoms): 65 s on 8 vCPUs (AMD EPYC).", "CCSD(T) in a triple-zeta basis, and MP2 in a quadruple-zeta one, in the DFT code (10 atoms): 45 s on one H200.", "PBE0 single points without and with spin–orbit coupling, in the DFT code (5 atoms): 15 s on 4 vCPUs (AMD EPYC).", "CCSD(T) in a triple-zeta basis, and MP2 in a quadruple-zeta one, in the DFT code (5 atoms): 107 s on 16 vCPUs (AMD EPYC)."]}